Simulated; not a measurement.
{"reaction": "AlCl3(py) → AlCl3 + pyridine", "what": "Loss of py from trichloro(pyridine)aluminium as a neutral molecule, in the gas", "ligands": {"py": "pyridine"}, "about": "Each species is calculated as one uncharged molecule in vacuum, in its lowest form found, whatever its form in a real solid, liquid or vapour. Molecules are chosen to fill series, and some have never been made.", "series": ["Loss of py from MCl3(py) as a neutral molecule, in the gas", "Loss of L from AlCl3L as a neutral molecule, in the gas", "Loss of py from Al(py)Z3 as a neutral molecule, in the gas"], "method": {"program": "The DFT code, in Gaussian basis sets, with all electrons and scalar relativity (X2C).", "structures": "Shapes, conformers and spins were searched with the learned potential OrbMol-v2. The lowest few of each spin were then relaxed in PBE0-D3(BJ), which also gave the harmonic vibrations. That used x2c-TZVPPall on C and H, and the energies' basis on other atoms.", "energies": "Single points on those structures, each with a search for lower electronic states, in x2c-TZVPPall (quadruple zeta from K on) with added diffuse functions, and with no counterpoise correction. Open shells are unrestricted, and so is a singlet where that lowers it. Each species has the spin that is lowest in ωB97M-V, which is the main method. ωB97M(2) is a double hybrid.", "CCSD(T)": "On restricted Hartree–Fock orbitals, in x2c-TZVPPall, plus MP2's change on going to x2c-QZVPPall with added diffuse functions. Hf to Hg instead have cc-pwCVTZ-PP and cc-pwCVQZ-PP, with core potentials. The valence is correlated, with any shells just under it, and the rest is frozen. It isn't extrapolated to a complete basis.", "thermal_terms": "An ideal gas at 1 bar, of rigid rotors with PBE0-D3(BJ)'s unscaled harmonic vibrations. The entropy of modes under about 100 cm⁻¹ is damped by Grimme's formula. Only one conformer counts, so entropies and free energies of floppy molecules are rough. All the methods share these terms, and the spin–orbit shift.", "charges_and_bond_orders": "Intrinsic charges and spin populations come from the DFT code's own form of intrinsic atomic orbitals, and bond orders are Wiberg–Mayer indices in similar orbitals.", "spin_orbit_coupling": "Only degenerate radicals' first-order lowering is counted, from their PBE0 orbitals, or for a free atom from the DFT code's built-in PBE atom."}, "check_against_measurements": "On 25 measured binding enthalpies of neutral ligands (mostly CO on transition metals, and amines and ethers on group 13), ωB97M-V is off by a mean of 13 kJ/mol (12%), and misses the marks that were set beforehand. Its changes between like molecules are 52% off, and 23 of the 27 clear ones have the right sign. The other methods' mean errors are PBE0-D3(BJ) 14% (a miss), r²SCAN-D4 17% (a miss), ωB97M(2) 27% (a miss), CCSD(T) 9.9% on 18. CCSD(T)'s leaves out 2 cases with a free Cu atom or opposed spins, withheld by a rule made after this check showed that such values can be far off.", "check_of_the_search": "Of 139 random reactions that were searched again, with 2.5 times the effort and other random starts, 0 of 263 species and 2 of 32 saddles came out over 4 kJ/mol lower. The largest fall in a barrier was 41 kJ/mol (13%). The reaction enthalpies moved by a mean of 0.1 kJ/mol (0.04%). That leaves out 1 whose repeat hadn't ended.", "products_less_reactants": {"enthalpy_at_298_K_kJ_per_mol": {"ωB97M-V": 170.2, "PBE0-D3(BJ)": 172.4, "r²SCAN-D4": 171.5, "ωB97M(2)": 171.9, "CCSD(T)": 170.1}, "agreement": "The 5 values agree on its sign. They span 2 kJ/mol, or 1% of ωB97M-V's.", "its_parts_kJ_per_mol": {"ωB97M-V electronic energy": 178.2, "spin–orbit shift": 0.0, "PBE0-D3(BJ) zero-point energy": -7.2, "heating to 298 K": -0.8}, "PBE0-D3(BJ)_entropy_at_298_K_J_per_mol_K": 162, "ωB97M-V_Gibbs_energy_at_1_bar_kJ_per_mol": {"298 K": 122, "500 K": 87, "700 K": 53}, "D3(BJ)_dispersion's_part_of_PBE0's_value_kJ_per_mol": 17.1}, "the_broken_bond_in_PBE0-D3(BJ)": {"ligand": "py", "distances_Å": {"Al–N": 1.979}, "bond_order": 0.43, "relaxed_force_constant_N_per_m": 159, "ligand's_intrinsic_charge_e": 0.29, "ligand's_Bader_charge_e": 0.04, "electronic_energy_to_part_the_unrelaxed_fragments_kJ_per_mol": 221, "their_relaxation_afterwards_kJ_per_mol": {"the rest": -38, "the ligand": -3}}, "ceilings_on_the_rate": {"method": "A rough ceiling, as no path was searched: the equilibrium constant, times the rate at which the two products would rejoin if every collision of hard spheres 5 Å across did so, and at most kT/h. A barrier to rejoining, a change of spin or the need to line up makes the real rate lower, perhaps by powers of ten. It's the forward rate alone, in the high-pressure limit, so a small molecule at a reactor's pressure can be far slower, and a surface far faster. The rates aren't checked against measurements, and an error of 10 kJ/mol changes one 8-fold at 300 °C. The methods share their entropies, whose error can be tenfold too, and isn't in the spread.", "200 °C": {"log10_of_the_rate_per_s": {"ωB97M-V": -0.4, "PBE0-D3(BJ)": -0.7, "r²SCAN-D4": -0.5, "ωB97M(2)": -0.6, "CCSD(T)": -0.4}, "spread_across_methods_in_powers_of_ten": 0.3, "in_ωB97M-V": {"set_by": "the products' parting", "ΔH_kJ_per_mol": 168, "log10_of_the_prefactor_of_exp(−ΔH/RT)_per_s": 18.1}}, "300 °C": {"log10_of_the_rate_per_s": {"ωB97M-V": 2.9, "PBE0-D3(BJ)": 2.7, "r²SCAN-D4": 2.8, "ωB97M(2)": 2.7, "CCSD(T)": 2.9}, "spread_across_methods_in_powers_of_ten": 0.2, "in_ωB97M-V": {"set_by": "the products' parting", "ΔH_kJ_per_mol": 166, "log10_of_the_prefactor_of_exp(−ΔH/RT)_per_s": 18.0}}, "400 °C": {"log10_of_the_rate_per_s": {"ωB97M-V": 5.2, "PBE0-D3(BJ)": 5.0, "r²SCAN-D4": 5.1, "ωB97M(2)": 5.1, "CCSD(T)": 5.2}, "spread_across_methods_in_powers_of_ten": 0.2, "in_ωB97M-V": {"set_by": "the products' parting", "ΔH_kJ_per_mol": 165, "log10_of_the_prefactor_of_exp(−ΔH/RT)_per_s": 18.0}}}, "species": [{"species": "AlCl3(py)", "name": "trichloro(pyridine)aluminium", "formula": "C5H5AlCl3N", "spin": "singlet", "starts_relaxed": {"by the learned potential": 32, "by DFT, until clearly higher": 2}, "in_PBE0-D3(BJ)": {"bonds_to_the_centre": [{"ligand": "Cl", "count": 3, "distances_Å": {"Al–Cl": 2.116}, "bond_order": 0.83, "relaxed_force_constant_N_per_m": 228, "ligand's_intrinsic_charge_e": -0.42}, {"ligand": "py", "count": 1, "distances_Å": {"Al–N": 1.979}, "bond_order": 0.43, "relaxed_force_constant_N_per_m": 159, "ligand's_intrinsic_charge_e": 0.29}], "angles_degrees": {"Cl–Al–Cl": [114, 116], "Cl–Al–N": [102, 104]}, "centre's_charge_e": {"intrinsic": 0.97, "Bader": 2.44}, "dipole_moment_D": 8.88, "highest_filled_level_eV": -8.25, "orbital_gap_eV": 5.63, "zero_point_energy_kJ_per_mol": 254.1, "entropy_at_298_K_J_per_mol_K": 433, "strongest_harmonic_infrared_bands_[cm⁻¹,km/mol]": [[412, 81], [558, 302], [713, 60], [1499, 48], [1688, 46]], "atoms_Å": "Al 0.000 0.000 0.000; Cl 0.950 1.594 1.018; Cl 1.283 -1.464 -0.827; Cl -1.606 0.545 -1.264; C -0.904 -0.613 2.715; C -1.562 -1.324 3.699; C -2.254 -2.470 3.346; C -2.265 -2.870 2.019; C -1.586 -2.110 1.092; N -0.919 -1.003 1.437; H -0.346 0.290 2.925; H -1.527 -0.977 4.722; H -2.779 -3.047 4.097; H -2.792 -3.758 1.701; H -1.559 -2.375 0.042"}}, {"species": "AlCl3", "name": "aluminium trichloride", "formula": "AlCl3", "spin": "singlet", "starts_relaxed": {"by the learned potential": 16, "by DFT, until clearly higher": 3}, "in_PBE0-D3(BJ)": {"bonds_to_the_centre": [{"ligand": "Cl", "count": 3, "distances_Å": {"Al–Cl": 2.068}, "bond_order": 0.96, "relaxed_force_constant_N_per_m": 283, "ligand's_intrinsic_charge_e": -0.35}], "angles_degrees": {"Cl–Al–Cl": [120]}, "centre's_charge_e": {"intrinsic": 1.05, "Bader": 2.4}, "dipole_moment_D": 0.0, "highest_filled_level_eV": -9.4, "orbital_gap_eV": 7.9, "zero_point_energy_kJ_per_mol": 12.7, "entropy_at_298_K_J_per_mol_K": 313, "strongest_harmonic_infrared_bands_[cm⁻¹,km/mol]": [[143, 14], [202, 31], [624, 345]], "atoms_Å": "Al 0.000 0.000 0.000; Cl 0.428 1.221 -1.613; Cl 1.444 -0.356 1.436; Cl -1.870 -0.864 0.178"}}, {"species": "pyridine", "name": "pyridine", "formula": "C5H5N", "smiles": "c1ccncc1", "spin": "singlet"}], "run_times": ["search over shapes, conformers and spins, with the learned potential OrbMol-v2, 3 runs (4 to 15 atoms): 12 to 50 s each on 4 vCPUs (AMD EPYC, Intel Xeon).", "PBE0-D3(BJ) relaxations and vibrations, in the DFT code (15 atoms): 207 s on 8 vCPUs (AMD EPYC).", "single points in four functionals, with PBE0's charges and bond orders, in the DFT code (15 atoms): 104 s on 8 vCPUs (AMD EPYC).", "PBE0-D3(BJ) relaxations and vibrations, in the DFT code, 2 runs (4 to 11 atoms): 23 to 50 s each on 4 vCPUs (AMD EPYC).", "single points in four functionals, with PBE0's charges and bond orders, in the DFT code, 2 runs (4 to 11 atoms): 18 to 44 s each on 4 vCPUs (AMD EPYC).", "CCSD(T) in a triple-zeta basis, and MP2 in a quadruple-zeta one, in the DFT code, 2 runs (11 to 15 atoms): 17 to 415 s each on 16 vCPUs (AMD EPYC).", "CCSD(T) in a triple-zeta basis, and MP2 in a quadruple-zeta one, in the DFT code (4 atoms): 6 s on 8 vCPUs (AMD EPYC).", "PBE0-D3(BJ) single points of the two unrelaxed fragments, in the DFT code (4 atoms): 9 s on 4 vCPUs (AMD EPYC)."]}